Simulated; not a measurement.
{"formula": "Hf5Co4Pd", "space_group": "P4/mmm", "property": "orbital make-up of the electronic states", "method": {"name": "r²SCAN, with Löwdin's projections of the states", "program": "our DFT code", "known_error": "In our tests on 61 crystals, our DFT code and VASP agreed within 0.05 eV on a centre and 1 point on a share nine times in ten, but another choice of orbitals often changes a share by 10 to 60% of itself, and typically moves a centre by 0.1 eV, or by 0.3 for an early metal's d and 0.7 for a metal's p."}, "notes": ["Our DFT code projects the states on free atoms' orbitals, made orthogonal by Löwdin's method, and our own script averages over energy, so counts and shares are approximate.", "A shell's centre is the mean energy of the middle 80% of its filled states, over all its element's atoms, and its marks are the means around their 10% and 90% points. Its count includes its share of the bonds, so a formally empty shell has one too.", "Energies are from the Fermi level, and states are counted down to −12 eV, or −17 for Hf 5d. A shell may have gaps between its marks, so its centre is a mean and needn't be a level. Weight in a distant band can pull a mark far out, and the centre too.", "Densities of states are of both spins, and are converged to about 5%, except beside narrow peaks and in dips. Those at the Fermi level are averaged over about 0.1 eV, so beside a steep edge they take in its tail.", "The rest of the states lies in shells that aren't named, such as most elements' outer s, or in no orbital, as between the atoms. Most metals' empty p shells aren't projected on, so their neighbours' counts and shares take in part of that weight.", "These states are calculated without spin–orbit coupling, which would split Hf 5d.", "The remaining notes are on the crystal's structure and ground state.", "r²SCAN puts the magnetic metals Cr, Fe and Co too low in energy beside many of their compounds, so one that has been made can seem unstable, most of all where that element is among its competing phases.", "r²SCAN can give a metal moments that are too large, or that the real one lacks, and can choose the wrong order."], "values": {"filled_shells": {"Hf 5d": {"electrons_per_atom": 3.1, "centre_eV": -2.66, "lower_mark_eV": -4.8, "upper_mark_eV": -0.6}, "Co 3d": {"electrons_per_atom": 7.7, "centre_eV": -2.58, "lower_mark_eV": -4.0, "upper_mark_eV": -1.4}, "Pd 4d": {"electrons_per_atom": 9.2, "centre_eV": -4.03, "lower_mark_eV": -5.1, "upper_mark_eV": -2.4}}, "states_at_the_fermi_level_per_eV_per_atom": 0.56, "mean_states_per_eV_per_atom_in_ranges_from_the_fermi_level": {"−1.5 to 0 eV": 0.62, "−0.3 to 0 eV": 0.54, "0 to 0.3 eV": 0.55, "0 to 1.5 eV": 0.87}, "shares_at_the_fermi_level_percent": {"Hf 5d": 62, "Co 3d": 15, "Pd 4d": 6, "the rest": 18}, "states_at_the_fermi_level_per_eV_per_atom_of_its_element": {"Hf 5d": 0.69, "Co 3d": 0.2, "Pd 4d": 0.32}}, "structure": {"cell": {"a": 3.178, "c": 16.212}, "sites": [["Hf", "1a", 0, 0, 0], ["Hf", "2g", 0, 0, 0.1949], ["Hf", "2g", 0, 0, 0.3903], ["Co", "2h", 0.5, 0.5, 0.0979], ["Co", "2h", 0.5, 0.5, 0.2932], ["Pd", "1d", 0.5, 0.5, 0.5]], "relaxed_in": "r²SCAN", "starting_structure": "a calculated one from the Alexandria database"}, "ground_state": {"method": "r²SCAN", "program": "our DFT code", "energy_above_hull_meV_per_atom": 22, "magnetic_order": "antiferromagnetic"}, "notes_on_the_results": {"notes": ["Within 1.5 eV of the Fermi level the density of states, per eV and atom and averaged over about 0.1 eV, is highest (1.47) at the lower end of that range. Within 1.5 eV of the Fermi level it is lowest (0.36) at −0.35 eV."]}, "run_times": {"this_property": ["Our DFT code, r²SCAN single point with density of states (20 atoms, 363 k-points, 1,323-point k-mesh for the density of states, spin-polarised): 4.7 min on 16 vCPUs (Intel Xeon)."]}}